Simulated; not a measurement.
{"formula": "Mg2Sn2As3P", "space_group": "C2", "property": "point defect", "of": {"defect": "Mg vacancy"}, "method": {"name": "HSE06 supercell at one k-point, with the atoms held where r²SCAN+rVV10 left them after a search in PBEsol, and corrected for its size", "program": "VASP 6.6.1, with our DFT code for the band gap and the permittivities, and pydefect 0.10.1 for the correction", "known_error": "This sort of defect wasn't checked systematically, but donors' levels deeper than 0.1 eV were 0.3 eV from measured ones on average, and anion vacancies' 0.5 eV."}, "notes": ["Charges from +2 to −2 were calculated, in a supercell of 48 atoms whose images lie 11.2 Å apart. There, at one mean-value k-point, away from Γ, VASP relaxed 36 defect structures with PBEsol, and then, with r²SCAN+rVV10, the best at each charge that the defect held. A relaxation stops, often at its first step in the second functional, once it is predicted to gain under 4 meV more in the first or 8 meV in the second, and that gain is counted. One that runs out of steps may have up to 50 meV left. The size correction (after Kumagai and Oba) uses a static permittivity of 11.3 to 12.2 by axis.", "At a charge of 0 or above, the vacancy's holes can bond the anions around it in many ways. So further starting structures brought those anions together, or moved one towards the empty site. The most promising new structures, if any, were also relaxed in r²SCAN+rVV10, and count where it finds them clearly lower. A still lower one isn't ruled out.", "The remaining notes are on the crystal's structure and ground state.", "The gap in r²SCAN+rVV10 is typically 20 to 30% too narrow, by our tests."], "caution": "Some of these results are doubtful; see the notes after them.", "values": {"host_band_gap_eV": 1.49, "stable_charges": null, "transition_levels": [{"charges": "+2/+1", "above_valence_band_eV": null, "below_conduction_band_eV": null}, {"charges": "+1/0", "above_valence_band_eV": null, "below_conduction_band_eV": null}, {"charges": "0/-2", "above_valence_band_eV": 0.73, "below_conduction_band_eV": 0.75}]}, "structure": {"cell": {"a": 13.186, "b": 6.044, "c": 6.004, "beta": 116.86}, "sites": [["Mg", "4c", 0.121, 0, 0.8629], ["Sn", "4c", 0.1242, 0.5105, 0.3777], ["As", "2a", 0, 0.2578, 0], ["As", "4c", 0.2502, 0.2579, 0.7533], ["P", "2b", 0, 0.7493, 0.5]], "relaxed_in": "r²SCAN+rVV10", "starting_structure": "a calculated one from the Open Quantum Materials Database"}, "ground_state": {"method": "r²SCAN+rVV10", "program": "our DFT code", "energy_above_hull_meV_per_atom": 2, "magnetic_order": "none"}, "notes_on_the_results": {"notes": ["VASP then ran HSE06 on five of the defect's structures and on the perfect cell, with the atoms held. Those are the states that were stable in r²SCAN or might become so, and the hybrid hasn't tested any other charge. The valence-band top is the perfect cell's highest level, moved by r²SCAN's step from its k-point to the true top, and the gap of 1.5 eV is HSE06's by our DFT code. These values leave out spin–orbit coupling, which narrows the ground state's gap by 0.05 eV.", "A hybrid can put a charge's structures and spins in another order than r²SCAN+rVV10 does, and tends to favour bonds between anions. So any other one that r²SCAN+rVV10 had relaxed was to be repeated too, if by r²SCAN+rVV10's differences of energy it would come within 0.2 eV of being stable in HSE06, or within 0.8 eV where it has more such bonds than r²SCAN+rVV10's choice. None came so near.", "The level (0/−2) lies 0.73 eV above the valence-band top and 0.75 eV below the conduction-band bottom. It takes more than one electron at once, but there the charge −1 lies 0.02 eV higher, so near that a negative U isn't shown.", "At a charge of −2, its nearest P (at first 2.54 Å away) moves about 0.2 Å inwards, and its 3 nearest As (at first 2.61 Å away) move about 0.3 Å inwards. At a charge of 0, one As atom nearby moves 2.5 Å, into the empty site, and then has 1 P at 2.44 Å and 2 As at 2.51 to 2.54 Å. At a charge of +1, with one unpaired electron and 56% of the atoms' spin on two Sn and one As, one As atom nearby moves 2.5 Å, into the empty site, and then has 1 P at 2.43 Å and 2 As at 2.51 to 2.54 Å. At a charge of +2, one P atom nearby moves 2.6 Å, into the empty site, and then has 3 As at 2.38 to 2.42 Å.", "At a charge of 0 and +1 it has in effect become As on Mg's site beside a vacancy of As. At a charge of +2 it has in effect become P on Mg's site beside a vacancy of P. No barrier to that change was calculated, so a plain vacancy may persist, with other levels. Only the nearest neighbours are listed, so longer bonds may be left out.", "The charge +1 is stable by only 0.10 eV, which is within this method's error, so it may not be stable at all.", "Separate calculations, on this crystal or similar ones, suggest that, at a charge of +2, the vacancy may have a lower structure than this search found. So the values that this is estimated to change most aren't given, and others may be off by some tenths of an eV. The other values and notes are for the structures that were found, which may persist behind a barrier that wasn't calculated."]}, "run_times": {"this_property": ["Our DFT code, r²SCAN single point, 2 runs (8 atoms): 10 s (50 k-points) and 17 s (200 k-points) on 4 vCPUs (AMD EPYC).", "Our DFT code, r²SCAN single point with band energies, 3 runs (8 atoms): from 8 s (50 k-points, bands at 5 k-points) to 20 s (50 k-points, bands at 106 k-points) on 4 vCPUs (AMD EPYC), summing to 47 s.", "Our DFT code, HSE06 single point with band energies (8 atoms, 75 k-points, bands at 3 k-points): 2.0 min on 16 vCPUs (AMD EPYC).", "Our DFT code, r²SCAN DFPT Γ-point phonons, permittivity and Born charges with their ground state (8 atoms, 120 k-points, 8×8×8 k-mesh for the density and further k-points of its own for the field's response): 2.8 min on 16 vCPUs (AMD EPYC).", "pydefect, finite-size charge corrections, 32 runs: 2 to 3 s each on 4 vCPUs (AMD EPYC), summing to 82 s.", "Its runs, timed or not, include those on the perfect crystal, and the semilocal search for the defect's structures."]}}